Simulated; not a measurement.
{"formula": "La5Ge2Bi", "space_group": "I4/mcm", "property": "Bader charges", "method": {"name": "r²SCAN, with Bader's analysis of the density", "program": "our DFT code", "known_error": "In our tests on over 100 crystals, our DFT code's and VASP's mean charges of an element differed by 0.01 e in the median, and by about 0.3 e at most, in perchlorates, where our DFT code's match a calculation with all the electrons."}, "notes": ["Sites are numbered by element in the order of the structure's list, and are given only where an element's atoms differ by 0.05 e or more.", "A Bader charge is not an oxidation state: in a salt it's usually smaller, and in an alloy it also counts how the atoms share the space.", "Our own script averages the atoms' charges, and gives any maximum of the density on a bond between two like atoms of a non-metal or metalloid to those atoms.", "Electrons between the atoms, as in an electride, count as an atom's unless the density has a maximum there.", "The values leave out spin–orbit coupling.", "The remaining notes are on the crystal's structure and ground state.", "r²SCAN can give a metal moments that are too large, or that the real one lacks, and can choose the wrong order."], "structure": {"cell": {"a": 8.388, "c": 14.485}, "sites": [["La", "4c", 0, 0, 0], ["La", "16l", 0.1545, 0.6545, 0.1393], ["Ge", "8h", 0.3491, 0.8491, 0], ["Bi", "4a", 0, 0, 0.25]], "relaxed_in": "r²SCAN", "starting_structure": "a calculated one from the Alexandria database"}, "values": {"mean_charges_e": {"La": 1.11, "Ge": -1.86, "Bi": -1.82}, "charges_of_unlike_sites_e": {"La1": 1.17, "La2": 1.09}, "mean_basin_volumes_Å3": {"La": 28.2, "Ge": 33.4, "Bi": 46.9}}, "ground_state": {"method": "r²SCAN", "program": "our DFT code", "energy_above_hull_meV_per_atom": 17, "magnetic_order": "ferromagnetic"}, "run_times": {"this_property": ["Our DFT code, r²SCAN single point with Bader charges (16 atoms, 200 k-points, spin-polarised): 77 s on 16 vCPUs (AMD EPYC)."]}}